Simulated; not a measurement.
{"material": "amorphous W₆₀B₂₀N₂₀", "nominal_atomic_percent": {"B": 20, "N": 20, "W": 60}, "how_its_cells_were_made": "The learned potential PET-MAD-S 1.6 cooled 6 melts of about 100 atoms (starting temperature 4500 K) at 120 K/ps, with its pressure corrected to DFT's, to 45% of their starting temperature, and then to 300 K in a few ps. VASP, in r²SCAN at one k-point, without spin, then relaxed each glass's atoms and volume at 0 K. Springs keep nitrogen atoms from pairing while a cell is hot, so a real melt might lose that nitrogen as gas. So fast a quench leaves more disorder than a real glass has, and the composition may really crystallise or unmix.", "cell": "Number 4 of 6. One cell's values scatter about the glass's.", "atoms_in_the_cell": {"B": 20, "N": 20, "W": 60}, "structure": {"method": "A learned potential's quench, relaxed in r²SCAN by VASP.", "cubic_cell_side_angstrom": 10.739, "positions_angstrom": {"B": [[1.09, 9.8, 0.69], [5.21, 10.06, 2.53], [5.21, 6.98, 5.2], [5.01, 2.1, 7.27], [9.99, 10.5, 3.22], [9.64, 2.31, 4.01], [9.43, 7.27, 6.38], [4.71, 9.78, 6.37], [0.35, 10.57, 8.75], [8.81, 7.3, 2.15], [9.98, 3.84, 3.02], [4.82, 3.67, 6.57], [10.62, 7.4, 2.34], [1.69, 3.35, 6.99], [1.61, 8.34, 4.99], [3.61, 0.87, 9.92], [10.35, 7.43, 7.79], [0.8, 7.31, 3.85], [4.7, 0.61, 5.65], [3.46, 5.22, 8.66]], "N": [[7.43, 8.16, 8.94], [8.57, 4.33, 8.4], [9.66, 10.34, 9.15], [2.14, 0.37, 3.42], [8.28, 5.8, 10.48], [10.61, 1.74, 0.97], [8.54, 0.03, 6.4], [7.75, 9.06, 4.41], [2.98, 8.51, 2.36], [4.36, 9.13, 10.54], [6.31, 1.58, 3.26], [9.95, 2.0, 8.1], [2.04, 3.07, 10.55], [0.38, 5.03, 9.69], [8.81, 0.06, 2.39], [7.63, 9.63, 0.39], [2.7, 8.22, 8.12], [2.86, 2.46, 2.38], [5.52, 6.55, 0.14], [7.68, 1.72, 10.6]], "W": [[1.56, 6.66, 8.72], [10.22, 6.38, 0.19], [7.39, 7.53, 0.36], [3.72, 0.34, 7.79], [8.09, 0.42, 4.41], [3.16, 2.92, 8.74], [0.75, 6.54, 5.95], [8.42, 5.02, 1.71], [6.37, 0.98, 1.34], [2.38, 5.02, 10.64], [9.6, 6.06, 3.98], [8.97, 2.08, 6.25], [0.01, 3.72, 0.56], [8.33, 1.03, 8.86], [6.61, 6.49, 3.06], [6.01, 8.33, 7.38], [2.41, 9.53, 9.6], [6.11, 9.6, 9.75], [6.12, 3.57, 2.37], [6.06, 2.27, 5.09], [7.24, 9.24, 2.4], [0.43, 3.72, 5.11], [5.25, 4.57, 10.04], [1.89, 7.56, 0.94], [4.27, 5.48, 1.71], [3.27, 10.33, 1.21], [8.07, 3.94, 4.43], [5.62, 9.06, 4.55], [8.79, 9.1, 7.56], [3.19, 2.35, 5.81], [4.84, 8.04, 1.57], [3.92, 2.49, 0.69], [1.0, 5.3, 2.5], [8.79, 2.19, 1.82], [5.25, 5.78, 7.37], [5.33, 4.81, 4.72], [7.47, 7.07, 5.47], [5.74, 1.69, 9.42], [4.14, 7.22, 9.56], [1.03, 1.32, 7.3], [1.36, 1.2, 10.42], [2.86, 5.02, 6.41], [9.83, 8.76, 4.78], [3.46, 7.9, 6.33], [4.19, 1.21, 3.33], [10.73, 3.8, 8.14], [1.2, 9.37, 2.95], [9.75, 9.18, 1.33], [6.86, 3.42, 7.5], [3.28, 6.99, 3.77], [9.11, 5.06, 6.6], [10.61, 8.61, 9.69], [3.01, 3.99, 3.57], [1.11, 9.23, 7.08], [7.78, 3.71, 10.16], [2.77, 10.3, 5.23], [0.91, 2.19, 2.77], [7.53, 6.12, 8.52], [0.38, 0.72, 4.81], [6.55, 0.3, 7.04]]}}, "density": {"method": "The volume that VASP's r²SCAN gave after the learned potential's quench.", "known_error": "Against 31 measured amorphous metals it was 3% high on average, and its root-mean-square error in a change was 9%.", "g_per_cm3": 15.5}, "resistivity": {"method": "Calculated by the Kubo–Greenwood formula, in r²SCAN without spin, by our plane-wave PAW DFT code, at 500 eV on a shifted 3×3×3 mesh. The formula's delta function is broadened to a half-width of 0.1 eV at 1/e of its height. The conductivity is averaged over the axes. The structure is VASP's relaxed one, with no thermal motion, so the temperature enters only by the Fermi function. Spin–orbit coupling, localisation beyond the cell, and a real sample's impurities, voids and surfaces are left out.", "known_error": "It narrowly missed our bar on 93 measured amorphous metals with under 40% of Mn, Fe and Co. It was about 10% low on average, and the root-mean-square error of the logarithm was 26% (32% among films), against 53% for one constant. By a split made afterwards, the 71 that are based on transition metals give 21% against 28%, with 83% of clearly different pairs in the right order, where our bar is 85%. All ten that measure over 300 µΩ cm came out at 0.4 to 0.7 of that. Only one of the 93 held nitrogen, and none was a boride or phosphide of an early transition metal.", "at_300_k_microohm_cm": 201.0, "at_other_broadenings_microohm_cm": {"0.05 eV": 209.0, "0.2 eV": 200.0, "0.4 eV": 186.0}, "notes_on_the_results": {"cautions": ["The ten checked alloys that were calculated at over 200 µΩ cm came out at 0.5 to 1.4 of their measured values, and mostly too low."]}}, "density_of_states": {"method": "Our sums over the same levels, in r²SCAN without spin, by our plane-wave PAW DFT code, each broadened by exp(−x²/s²) with s = 0.15 eV, and counting both spins.", "known_error": "It wasn't checked against measurements. A measured Sommerfeld coefficient is larger than the bare one, by the electrons' coupling to vibrations and spins.", "at_the_fermi_level_per_ev_and_atom": 0.39}, "run_times": ["r²SCAN ground state and Kubo–Greenwood sums in our DFT code (100 atoms): 154 s on 16 vCPUs (AMD EPYC)."]}